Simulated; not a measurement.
{"formula": "IrPt2Cu", "space_group": "R-3m", "property": "electric field gradients and quadrupole couplings", "method": {"name": "r²SCAN", "program": "dft", "known_error": "These runs use's own PAW data, which differ from the ground state's."}, "notes": ["The gradients are for atoms at rest. Vzz is the tensor's principal value of largest size. A coupling is the size of eQVzz/h, for the isotope's tabulated quadrupole moment Q (Stone, IAEA, INDC(NDS)-0833, 2021).", "Spin–orbit coupling is left out, which can move the gradients at and beside Ir and Pt. In our tests it moved some heavy elements' by next to nothing, and Bi's in Bi₂Se₃ by over half.", "We haven't compared a gradient at Pt with measurement, so the known error doesn't cover it."], "caution": "Some of these results are doubtful; see the notes after them.", "values": {"sites": {"Ir": {"Vzz_1e21_V_per_m2": 4.99, "asymmetry": 0.0, "Vzz_axis": "along c", "isotope": "191Ir", "quadrupole_coupling_size_MHz": 98.4, "highest_NQR_line_MHz": 49.2}, "Pt": {"Vzz_1e21_V_per_m2": -3.28, "asymmetry": 0.0}, "Cu": {"Vzz_1e21_V_per_m2": -2.48, "asymmetry": 0.0, "isotope": "63Cu", "quadrupole_coupling_size_MHz": 13.2, "highest_NQR_line_MHz": 6.59}}}, "structure": {"cell": {"a": 2.734, "c": 26.293}, "sites": [["Ir", "3a", 0, 0, 0], ["Pt", "6c", 0, 0, 0.2472], ["Cu", "3b", 0, 0, 0.5]], "relaxed_in": "r²SCAN", "starting_structure": "a calculated one from the Alexandria database"}, "ground_state": {"method": "r²SCAN", "program": "dft", "energy_above_hull_meV_per_atom": 106, "magnetic_order": "none"}, "notes_on_the_results": {"notes": ["At Ir, a coarser mesh of k-points changes the gradient by 5%.", "By Löwdin's projections in the DFT code, Ir's d orbitals hold 7.90 electrons, and dxy + dx²−y² − (dxz + dyz)/2 − dz² is −0.04, with z along the axis of Vzz. These counts move charge from anions to cations, so they compare only between sites with like neighbours, and to about 0.03 electron. A positive imbalance makes Vzz more positive, but uneven p orbitals, which aren't counted, often outweigh it.", "The gradient at Pt is what is left of large parts that cancel.", "The gradient at Ir is less sure than the known error says.", "At Pt and Cu, a coarser mesh of k-points may change the gradient by up to a quarter, or by 0.04 × 10²¹ V/m² where it is small."]}, "run_times": {"this_property": ["r²SCAN single point with electric field gradients (4 atoms, 21,296 k-points): 85 s on 4 vCPUs (Intel Xeon).", "r²SCAN single point with electric field gradients on a coarser k-mesh as a check (4 atoms, 8,192 k-points): 50 s on 4 vCPUs (Intel Xeon).", "r²SCAN single point (4 atoms, 3,456 k-points): 38 s on 4 vCPUs (Intel Xeon).", "Together these used 12 vCPU-minutes."]}}